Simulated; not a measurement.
{"material": "amorphous SiO₂/largely crystalline HfO₂ with an oxide layer of 75% Ba and 25% Po", "family": "dipole layers between amorphous silica and largely crystalline hafnia", "design": {"dopant": "Ba", "codopant": "Po", "share": 25}, "added_cations_1e14_per_cm2": {"Ba": 5.44, "Po": 1.81}, "method": "Learned potentials made this structure. NEP89 quenched the two films, and PET-MAD relaxed them, and then, with every mass set to 25 u, melted the middle of the stack at 5000 K, held it at 3200 K for 4.5 ps, cooled it to 1400 K in 9 ps and then to 100 K, and relaxed it. r²SCAN at 500 eV (PAW, Γ point, dipole correction) then relaxed it for up to 12 steps, towards 0.12 eV/Å. Atoms tagged 0 stayed where the potentials put them, and those tagged 2 moved as one body. The undoped stacks' and crystalline oxides' values were calculated beforehand in the DFT code, with the same PAW files. A threshold shift is the vacuum step of a blank, which is the same stack with a layer of HfO₂, less this stack's.", "check_against_measurements": "This method missed its check: for six elements, differences between mean shifts were 0.32 V off, where 0.25 was allowed and predicting no change gives 0.44. That supports a large change's direction, and not its size. The other quantities are unchecked. No measured shift was compared for Ba. No measured shift was compared for Po.", "limits": "There is no silicon channel, gate metal or fixed charge, and the layer was put at the interface by hand. The potentials have no explicit long-range electrostatics. PET-MAD's energies favour large dipoles more than r²SCAN's do, so it probably exaggerates differences between layers. The slab's free faces can set its gap. The melt's height is fixed by an assumed volume for each oxide, which the added thickness mostly repeats.", "note": "This is one small glass. Its step scatters from glass to glass by 0.6 to 1.2 V, depending on the layer, so only the mean of many is a prediction. A state's shares are as the DFT code divides it among the atoms, and another division would give other shares.", "zero_of_the_shifts": "The blank only adds HfO₂ to HfO₂, which should shift nothing, yet its vacuum step lies 0.26 ± 0.05 V from that of the stack with no layer, for an unknown cause. So the zero of these shifts is unsure by about that much, and those from the blank were mostly more negative than the measured ones.", "threshold_shift_of_all_cells_V": {"mean": -1.208, "standard_error": 0.083, "cells": 128, "mean_from_the_stack_with_no_layer": -0.944}, "r2SCAN": {"vacuum_step_hafnia_less_silica_eV": -0.51, "slab_gap_eV": 3.531, "highest_filled_state_shares": {"Si": 0.0, "O": 0.93, "Hf": 0.02, "Ba": 0.02, "Po": 0.03}, "lowest_empty_state_shares": {"Si": 0.01, "O": 0.51, "Hf": 0.02, "Ba": 0.03, "Po": 0.43}, "threshold_shift_V": -0.341, "largest_force_left_eV_per_angstrom": 0.43, "dopants": {"Ba": {"effective_coordination_number": 6.44, "oxygen_bond_angstrom": 2.767, "share_of_its_oxygens_on_Si": 0.52, "share_of_its_oxygens_on_Hf": 0.56}, "Po": {"effective_coordination_number": 2.95, "oxygen_bond_angstrom": 2.003, "share_of_its_oxygens_on_Si": 0.0, "share_of_its_oxygens_on_Hf": 0.5}}, "Si_O_Si_bridges": 42, "oxygens_on_one_Si": 12, "O_O_bonds": 0}, "structure_from_the_learned_potentials": {"cell_angstrom": [10.5, 10.5, 30.0], "elements": "Si O Si O O O O O O Si O O O O Si Si O Si O Si O O O O Si O Si Si O O Si O O Si Si Si O O O Si O Si O O O Si Si Si Si O O O O O O O O O O O Si Si O O Si O O Si O O O O O O O Hf Hf O O Hf O O O Hf O O Hf O Hf O O Hf O Hf O O Hf Hf O O Hf O O Hf O O O O Hf Hf Hf O O O O O Hf O Hf O O O O O O O O Hf Hf O O O Hf Hf Hf O O O O O O Hf Hf O O Ba Ba Ba O O O O O O Ba O Ba Ba Po Po O O", "tags": "000101000011010100011110011110011111011001010010000110010001110111100011112121111121212121212111112212112121222211122122222112111221221212221222111111111111111111", "positions_angstrom": [[9.522, 5.212, 6.63], [1.116, 10.161, 7.841], [8.882, 2.516, 6.623], [4.542, 0.114, 11.621], [2.77, 6.05, 5.798], [5.992, 7.296, 18.005], [8.828, 3.955, 5.846], [6.67, 3.954, 9.196], [2.35, 8.626, 5.916], [1.227, 9.735, 6.251], [0.282, 3.102, 12.057], [8.836, 1.09, 10.834], [7.623, 1.512, 6.356], [4.633, 8.233, 10.368], [9.323, 7.994, 6.57], [2.875, 4.923, 9.363], [2.025, 3.406, 5.535], [4.542, 7.228, 9.081], [2.175, 1.933, 7.586], [3.67, 1.157, 10.758], [6.721, 2.273, 11.067], [0.772, 1.693, 9.818], [2.531, 1.7, 11.79], [5.944, 7.46, 8.262], [6.15, 8.318, 6.882], [4.424, 2.491, 10.202], [8.296, 2.541, 11.407], [10.137, 8.046, 9.658], [2.993, 0.383, 9.524], [8.635, 5.38, 7.998], [1.447, 2.0, 6.129], [6.749, 9.848, 10.564], [2.092, 3.842, 14.793], [5.252, 9.098, 14.263], [8.218, 4.271, 19.309], [1.364, 2.642, 11.042], [1.71, 0.561, 5.408], [2.304, 3.783, 10.342], [3.867, 7.053, 16.408], [3.375, 7.465, 6.366], [9.518, 6.581, 5.788], [5.105, 7.97, 16.833], [7.717, 8.217, 6.462], [4.288, 5.721, 9.712], [3.365, 7.484, 7.991], [2.111, 4.739, 6.512], [1.218, 6.844, 10.847], [8.258, 4.146, 8.973], [6.875, 0.624, 7.522], [3.033, 4.495, 7.807], [9.944, 7.774, 8.076], [5.763, 0.074, 14.691], [7.416, 5.602, 18.91], [5.924, 9.937, 6.975], [8.842, 2.826, 8.221], [9.155, 9.119, 10.289], [4.935, 7.755, 5.911], [0.576, 4.932, 7.01], [10.242, 9.147, 5.882], [1.152, 8.384, 10.221], [8.183, 10.342, 10.009], [5.943, 2.606, 9.712], [5.98, 1.523, 8.515], [10.032, 6.683, 10.618], [5.438, 9.289, 11.309], [8.768, 3.898, 10.526], [8.175, 9.905, 17.308], [1.67, 0.915, 8.738], [10.326, 1.927, 6.252], [8.086, 10.448, 8.368], [1.758, 6.049, 9.552], [4.883, 3.406, 20.09], [4.874, 0.986, 20.962], [2.77, 9.17, 19.54], [1.396, 4.652, 24.588], [1.411, 0.154, 18.933], [8.401, 6.097, 23.057], [3.009, 6.148, 18.914], [10.413, 9.461, 19.701], [9.936, 7.648, 20.454], [7.31, 3.093, 18.658], [1.38, 1.238, 20.922], [6.644, 2.262, 22.582], [10.234, 2.614, 20.486], [1.389, 2.209, 24.525], [5.99, 8.096, 15.388], [3.145, 3.505, 24.164], [1.49, 3.778, 20.363], [6.646, 3.512, 24.168], [2.044, 3.719, 17.766], [4.899, 9.903, 24.584], [3.142, 2.549, 20.514], [10.143, 7.504, 22.566], [3.319, 7.388, 20.417], [8.359, 1.055, 20.881], [1.331, 6.593, 20.86], [8.617, 10.393, 19.163], [4.63, 10.235, 19.298], [6.649, 10.231, 22.771], [8.402, 9.909, 24.582], [6.581, 2.24, 20.383], [3.149, 4.976, 22.772], [8.319, 4.64, 15.272], [6.647, 7.127, 20.169], [10.145, 10.231, 22.76], [10.149, 1.385, 18.895], [3.144, 2.254, 22.576], [8.432, 6.387, 21.017], [4.899, 0.846, 23.062], [10.149, 8.758, 24.15], [1.397, 0.843, 23.049], [10.138, 2.258, 22.57], [0.705, 0.537, 14.427], [6.485, 0.648, 18.908], [4.965, 9.602, 17.277], [8.397, 2.216, 24.534], [4.899, 6.094, 23.061], [8.192, 1.202, 15.264], [3.15, 8.757, 24.154], [6.659, 7.51, 22.575], [3.152, 7.503, 22.572], [3.151, 10.227, 22.764], [4.893, 4.655, 24.592], [8.044, 8.615, 19.925], [5.129, 8.6, 20.273], [1.398, 7.461, 24.52], [6.094, 2.335, 16.344], [1.191, 5.354, 18.888], [6.65, 0.471, 16.519], [8.408, 7.466, 24.532], [6.648, 4.982, 22.778], [9.502, 8.687, 14.836], [8.397, 0.85, 23.056], [1.398, 6.089, 23.053], [7.165, 3.174, 14.744], [4.892, 2.212, 24.538], [8.288, 3.623, 20.828], [4.904, 7.462, 24.53], [8.398, 4.66, 24.589], [10.148, 4.976, 22.768], [4.944, 6.201, 20.929], [6.654, 8.759, 24.16], [10.144, 3.506, 24.16], [1.4, 9.903, 24.575], [5.524, 4.004, 14.175], [3.174, 1.293, 14.453], [3.822, 5.793, 13.856], [9.812, 5.146, 12.98], [3.659, 9.033, 14.282], [0.571, 5.593, 16.67], [9.82, 4.165, 18.978], [5.794, 8.632, 12.756], [3.218, 1.261, 18.969], [1.595, 10.413, 17.079], [4.963, 4.576, 17.718], [8.289, 2.855, 12.976], [1.605, 8.387, 15.782], [8.491, 6.994, 16.688], [0.73, 3.633, 16.229], [9.375, 10.497, 13.98], [1.692, 6.444, 12.293], [10.335, 6.856, 18.72]]}, "structure_after_r2SCAN": {"cell_angstrom": [10.5, 10.5, 30.0], "elements": "Si O Si O O O O O O Si O O O O Si Si O Si O Si O O O O Si O Si Si O O Si O O Si Si Si O O O Si O Si O O O Si Si Si Si O O O O O O O O O O O Si Si O O Si O O Si O O O O O O O Hf Hf O O Hf O O O Hf O O Hf O Hf O O Hf O Hf O O Hf Hf O O Hf O O Hf O O O O Hf Hf Hf O O O O O Hf O Hf O O O O O O O O Hf Hf O O O Hf Hf Hf O O O O O O Hf Hf O O Ba Ba Ba O O O O O O Ba O Ba Ba Po Po O O", "tags": "000101000011010100011110011110011111011001010010000110010001110111100011112121111121212121212111112212112121222211122122222112111221221212221222111111111111111111", "positions_angstrom": [[9.522, 5.212, 6.63], [1.116, 10.161, 7.841], [8.882, 2.516, 6.623], [4.478, 0.044, 11.671], [2.77, 6.05, 5.798], [6.051, 6.79, 17.65], [8.828, 3.955, 5.846], [6.67, 3.954, 9.196], [2.35, 8.626, 5.916], [1.227, 9.735, 6.251], [0.037, 2.955, 11.893], [9.003, 0.964, 10.852], [7.623, 1.512, 6.356], [4.573, 8.286, 10.297], [9.323, 7.994, 6.57], [2.871, 4.919, 9.371], [2.025, 3.406, 5.535], [4.542, 7.228, 9.081], [2.175, 1.933, 7.586], [3.673, 1.16, 10.819], [7.009, 2.204, 10.966], [0.744, 1.691, 9.768], [2.472, 1.698, 11.788], [5.944, 7.46, 8.262], [6.15, 8.318, 6.882], [4.563, 2.464, 10.396], [8.619, 2.519, 11.38], [10.057, 7.989, 9.675], [3.016, 0.449, 9.53], [8.635, 5.38, 7.998], [1.447, 2.0, 6.129], [6.674, 9.976, 10.474], [2.403, 3.316, 14.528], [5.254, 8.668, 13.999], [8.306, 3.74, 18.921], [1.31, 2.605, 11.012], [1.71, 0.561, 5.408], [2.295, 3.758, 10.35], [3.936, 6.549, 16.042], [3.375, 7.465, 6.366], [9.518, 6.581, 5.788], [5.156, 7.471, 16.495], [7.717, 8.217, 6.462], [4.29, 5.718, 9.717], [3.365, 7.484, 7.991], [2.111, 4.739, 6.512], [1.145, 6.801, 10.885], [8.258, 4.146, 8.973], [6.875, 0.624, 7.522], [3.033, 4.495, 7.807], [9.944, 7.774, 8.076], [5.552, -0.324, 14.5], [7.454, 5.046, 18.538], [5.924, 9.937, 6.975], [8.842, 2.826, 8.221], [8.976, 8.973, 10.29], [4.935, 7.755, 5.911], [0.576, 4.932, 7.01], [10.242, 9.147, 5.882], [1.04, 8.36, 10.302], [8.178, 10.331, 10.004], [6.047, 2.561, 9.758], [5.98, 1.523, 8.515], [9.979, 6.592, 10.564], [5.436, 9.292, 11.226], [8.839, 3.95, 10.48], [8.231, 9.385, 16.896], [1.67, 0.915, 8.738], [10.326, 1.927, 6.252], [8.086, 10.448, 8.368], [1.776, 6.06, 9.596], [4.953, 2.872, 19.682], [4.929, 0.469, 20.56], [2.828, 8.647, 19.132], [1.461, 4.118, 24.178], [1.482, -0.379, 18.476], [8.466, 5.563, 22.648], [3.081, 5.651, 18.52], [10.487, 8.911, 19.234], [10.003, 7.124, 20.058], [7.443, 2.53, 18.268], [1.449, 0.69, 20.494], [6.709, 1.727, 22.172], [10.307, 2.067, 20.078], [1.454, 1.674, 24.116], [6.059, 7.679, 15.071], [3.21, 2.97, 23.754], [1.559, 3.244, 20.014], [6.711, 2.977, 23.759], [2.068, 3.223, 17.416], [4.964, 9.369, 24.175], [3.215, 2.013, 20.108], [10.208, 6.97, 22.157], [3.39, 6.875, 20.025], [8.429, 0.511, 20.465], [1.399, 6.06, 20.458], [8.693, 9.864, 18.755], [4.676, 9.705, 18.946], [6.714, 9.697, 22.362], [8.467, 9.375, 24.173], [6.65, 1.73, 19.977], [3.214, 4.441, 22.363], [8.881, 4.036, 15.398], [6.707, 6.59, 19.8], [10.211, 9.696, 22.351], [10.23, 0.845, 18.47], [3.209, 1.72, 22.167], [8.504, 5.856, 20.607], [4.964, 0.312, 22.653], [10.214, 8.224, 23.741], [1.462, 0.308, 22.64], [10.203, 1.724, 22.161], [0.539, -0.202, 13.882], [6.533, 0.126, 18.503], [4.976, 9.075, 16.954], [8.462, 1.682, 24.124], [4.964, 5.56, 22.651], [8.183, 0.637, 14.872], [3.216, 8.222, 23.745], [6.724, 6.975, 22.166], [3.218, 6.968, 22.162], [3.216, 9.693, 22.354], [4.958, 4.121, 24.183], [8.124, 8.064, 19.481], [5.19, 8.08, 19.913], [1.464, 6.927, 24.11], [6.172, 1.876, 16.068], [1.281, 4.825, 18.556], [6.651, 0.001, 16.215], [8.474, 6.931, 24.123], [6.713, 4.448, 22.369], [9.441, 7.878, 14.308], [8.462, 0.316, 22.646], [1.463, 5.555, 22.644], [7.449, 2.878, 14.772], [4.957, 1.678, 24.128], [8.357, 3.094, 20.443], [4.969, 6.928, 24.121], [8.463, 4.125, 24.18], [10.213, 4.442, 22.359], [5.003, 5.672, 20.522], [6.719, 8.225, 23.751], [10.21, 2.971, 23.75], [1.465, 9.369, 24.165], [6.059, 4.222, 14.575], [2.929, 0.57, 14.436], [3.982, 5.318, 13.641], [9.615, 5.243, 12.96], [3.692, 8.384, 13.886], [0.851, 5.226, 16.175], [9.907, 3.639, 18.595], [5.97, 8.473, 12.515], [3.273, 0.728, 18.544], [1.682, 9.852, 16.599], [4.985, 4.099, 17.27], [8.306, 2.856, 12.929], [1.599, 7.704, 15.337], [8.506, 6.522, 16.493], [0.863, 3.279, 15.8], [9.202, 9.76, 13.622], [1.538, 6.349, 12.342], [10.386, 6.285, 18.342]]}, "run_times": ["melt and quench of 2 cells with the learned potential PET-MAD, 64 runs (162 atoms): 1,970 to 12,846 s each on 4 vCPUs (AMD EPYC, Intel Xeon).", "r²SCAN relaxation, 128 runs (162 atoms): 371 to 2,532 s each on 16 vCPUs (AMD EPYC, Intel Xeon).", "HSE06 single point, 4 runs (162 atoms): 584 to 1,464 s each on 16 vCPUs (AMD EPYC, Intel Xeon)."]}